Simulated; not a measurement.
{"formula": "CsRb6Au2O", "space_group": "P1", "property": "Mössbauer parameters", "of": {"nucleus": "197Au"}, "method": {"name": "r²SCAN", "program": "dft", "known_error": "Those of linear gold(I) were 11 to 38% too small, and those of square-planar gold(III) up to 1.9 mm/s off, most of all where the measured one is near zero."}, "notes": ["Spin–orbit coupling is left out, which can move the gradients at and beside Au. In our tests it moved some heavy elements' by next to nothing, and Bi's in Bi₂Se₃ by over half.", "The line was fitted to shifts from −1.47 to +2.45 mm/s, so one outside that range may be further off."], "caution": "Some of these results are doubtful; see the notes after them.", "structure": {"cell": {"a": 7.935, "b": 8.578, "c": 9.404, "alpha": 67.91, "beta": 65.08, "gamma": 63}, "sites": [["Cs", "1a", 0, 0, 0], ["Rb", "1a", 0.1178, 0.5883, 0.7168], ["Rb", "1a", 0.3976, 0.4879, 0.2924], ["Rb", "1a", 0.381, 0.9127, 0.3603], ["Rb", "1a", 0.5957, 0.1765, 0.6597], ["Rb", "1a", 0.6166, 0.5939, 0.7138], ["Rb", "1a", 0.8613, 0.4803, 0.2955], ["Au", "1a", 0.096, 0.2455, 0.6004], ["Au", "1a", 0.6436, 0.7911, 0.9836], ["O", "1a", 0.4901, 0.5462, 0.512]], "relaxed_in": "r²SCAN", "starting_structure": "a calculated one from the Alexandria database"}, "values": {"sites": {"Au1": {"isomer_shift_mm_per_s": null, "quadrupole_splitting_mm_per_s": 0.23, "Vzz_1e21_V_per_m2": 2.12, "asymmetry": 0.29, "Vzz_axis": "towards a neighbouring Cs"}, "Au2": {"isomer_shift_mm_per_s": null, "quadrupole_splitting_mm_per_s": 0.5, "Vzz_1e21_V_per_m2": 4.68, "asymmetry": 0.21, "Vzz_axis": "at 31° to its shortest bond (to Rb)"}}}, "ground_state": {"method": "r²SCAN", "program": "dft", "energy_above_hull_meV_per_atom": 38, "magnetic_order": "none"}, "notes_on_the_results": {"notes": ["The parameters are for atoms at rest. Velocities are for the γ ray of 77.3 keV. The splitting has the sign of eQVzz, for the ground level's tabulated quadrupole moment Q of +547 mb (Stone, IAEA, INDC(NDS)-0833, 2021). A site's number counts its element's sites in the structure's order.", "At Au1 the isomer shift comes out as +7.87 mm/s.", "At Au1, a coarser mesh of k-points changes the quadrupole splitting by 0.01 mm/s.", "At Au2 the isomer shift comes out as +7.65 mm/s.", "By Löwdin's projections in the DFT code, Au1's d orbitals hold 9.92 electrons, and dxy + dx²−y² − (dxz + dyz)/2 − dz² is +0.02, with z along the axis of Vzz; Au2's d orbitals hold 9.94 electrons, and dxy + dx²−y² − (dxz + dyz)/2 − dz² is 0.00, with z along the axis of Vzz. These counts move charge from anions to cations, so they compare only between sites with like neighbours, and to about 0.03 electron. A positive imbalance makes Vzz more positive, but uneven p orbitals, which aren't counted, often outweigh it.", "The isomer shift is against a source in Pt, from the density at the nucleus by a straight line that is fitted to the measured shifts of 12 sites. It misses those by nearly a fifth of their range, so the shift isn't given as a value.", "The remaining notes are on the crystal's structure and ground state.", "The crystal's relaxation moved far from the starting structure."]}, "run_times": {"this_property": ["r²SCAN single point with electric field gradients (10 atoms, 880 k-points): 3.0 min on 16 vCPUs (Intel Xeon).", "r²SCAN single point with electric field gradients on a coarser k-mesh as a check (10 atoms, 432 k-points): 63 s on 16 vCPUs (Intel Xeon).", "r²SCAN single point (10 atoms, 210 k-points): 56 s on 16 vCPUs (Intel Xeon).", "Together these used 81 vCPU-minutes."]}}